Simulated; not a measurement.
{"formula": "Mg3HfPt12", "space_group": "P4/mmm", "property": "electric field gradients and quadrupole couplings", "method": {"name": "r²SCAN", "program": "dft", "known_error": "These runs use's own PAW data, which differ from the ground state's."}, "notes": ["The gradients are for atoms at rest. Vzz is the tensor's principal value of largest size. A coupling is the size of eQVzz/h, for the isotope's tabulated quadrupole moment Q (Stone, IAEA, INDC(NDS)-0833, 2021). A site's number counts its element's sites in the structure's order.", "Spin–orbit coupling is left out, which can move the gradients at and beside Hf and Pt. In our tests it moved some heavy elements' by next to nothing, and Bi's in Bi₂Se₃ by over half."], "caution": "Some of these results are doubtful; see the notes after them.", "values": {"sites": {"Mg1": {"Vzz_1e21_V_per_m2": 0.01}, "Mg2": {"Vzz_1e21_V_per_m2": 0.1, "asymmetry": 0.0, "isotope": "25Mg", "quadrupole_coupling_size_MHz": 0.482, "highest_NQR_line_MHz": 0.145}, "Hf": {"Vzz_1e21_V_per_m2": -2.06, "asymmetry": 0.0, "isotope": "177Hf", "quadrupole_coupling_size_MHz": 168, "highest_NQR_line_MHz": 36.0}, "Pt1": {"Vzz_1e21_V_per_m2": -5.84, "asymmetry": 0.0, "Vzz_axis": "along c"}, "Pt2": {"Vzz_1e21_V_per_m2": -10.6, "asymmetry": 0.0, "Vzz_axis": "along c"}, "Pt3": {"Vzz_1e21_V_per_m2": -3.82, "asymmetry": 0.0, "Vzz_axis": "along c"}, "Pt4": {"Vzz_1e21_V_per_m2": -5.72, "asymmetry": 0.78, "Vzz_axis": "at right angles to c"}, "Pt5": {"Vzz_1e21_V_per_m2": -6.38, "asymmetry": 0.08, "Vzz_axis": "at right angles to c"}}}, "structure": {"cell": {"a": 3.953, "c": 15.754}, "sites": [["Mg", "1a", 0, 0, 0], ["Mg", "2g", 0, 0, 0.2465], ["Hf", "1b", 0, 0, 0.5], ["Pt", "1c", 0.5, 0.5, 0], ["Pt", "1d", 0.5, 0.5, 0.5], ["Pt", "2h", 0.5, 0.5, 0.2482], ["Pt", "4i", 0, 0.5, 0.1238], ["Pt", "4i", 0, 0.5, 0.3731]], "relaxed_in": "r²SCAN", "starting_structure": "a guess, made by putting other elements into another crystal's structure, and relaxing or resizing it with learned potentials"}, "ground_state": {"method": "r²SCAN", "program": "dft", "energy_above_hull_meV_per_atom": 5, "magnetic_order": "none"}, "notes_on_the_results": {"notes": ["By Löwdin's projections in the DFT code, Pt1's d orbitals hold 9.07 electrons, and dxy + dx²−y² − (dxz + dyz)/2 − dz² is +0.14, with z along the axis of Vzz; Pt2's d orbitals hold 8.95 electrons, and dxy + dx²−y² − (dxz + dyz)/2 − dz² is 0.00, with z along the axis of Vzz; Pt5's d orbitals hold 9.01 electrons, and dxy + dx²−y² − (dxz + dyz)/2 − dz² is +0.08, with z along the axis of Vzz. These counts move charge from anions to cations, so they compare only between sites with like neighbours, and to about 0.03 electron. A positive imbalance makes Vzz more positive, but uneven p orbitals, which aren't counted, often outweigh it.", "The gradient at Pt1, Pt2, Pt3, Pt4 and Pt5 is what is left of large parts that cancel.", "At Mg1, Mg2 and Hf, a coarser mesh of k-points may change the gradient by up to a quarter, or by 0.04 × 10²¹ V/m² where it is small.", "We haven't compared a gradient at Pt1, Pt2, Pt3, Pt4 and Pt5 with measurement, so the known error doesn't cover it.", "At Mg1 the asymmetry comes out as 0.00, and 25Mg's coupling and highest NQR line as 0.063 and 0.019 MHz. Only Vzz is given as a value, and it shows only that the gradient is near zero, since in a metal so small a one may be mostly the k-mesh's noise."]}, "run_times": {"this_property": ["r²SCAN single point with electric field gradients (16 atoms, 768 k-points): 3.7 min on 4 vCPUs (Intel Xeon).", "r²SCAN single point with electric field gradients on a coarser k-mesh as a check (16 atoms, 392 k-points): 56 s on 4 vCPUs (Intel Xeon).", "r²SCAN single point (16 atoms, 864 k-points): 30 s on 16 vCPUs (AMD EPYC).", "Together these used 26 vCPU-minutes."]}}